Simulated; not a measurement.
{"formula": "TlAgHgF6", "space_group": "P4_2nm", "property": "Bader charges", "method": {"name": "r²SCAN, with Bader's analysis of the density", "program": "our DFT code", "known_error": "In our tests on over 100 crystals, our DFT code's and VASP's mean charges of an element differed by 0.01 e in the median, and by about 0.3 e at most, in perchlorates, where our DFT code's match a calculation with all the electrons."}, "notes": ["A Bader charge is not an oxidation state: in a salt it's usually smaller, and in an alloy it also counts how the atoms share the space.", "Our own script averages the atoms' charges, and gives any maximum of the density on a bond between two like atoms of a non-metal or metalloid to those atoms.", "Electrons between the atoms, as in an electride, count as an atom's unless the density has a maximum there.", "The values leave out spin–orbit coupling.", "The remaining notes are on the crystal's structure and ground state.", "r²SCAN puts Cu's and Ag's filled d levels too high, so such a compound's gap is typically 1 to 2 eV too narrow, and can close."], "values": {"mean_charges_e": {"Tl": 1.93, "Ag": 0.85, "Hg": 1.37, "F": -0.69}, "mean_basin_volumes_Å3": {"Tl": 15.6, "Ag": 20.0, "Hg": 19.1, "F": 15.8}}, "structure": {"cell": {"a": 5.234, "c": 10.916}, "sites": [["Tl", "2a", 0, 0, 0], ["Ag", "2a", 0, 0, 0.3339], ["Hg", "2a", 0, 0, 0.6684], ["F", "4c", 0.1846, 0.1846, 0.8427], ["F", "4c", 0.1956, 0.1956, 0.1512], ["F", "4c", 0.2079, 0.2079, 0.5078]], "relaxed_in": "r²SCAN", "starting_structure": "a calculated one from the Alexandria database"}, "ground_state": {"method": "r²SCAN", "program": "our DFT code", "energy_above_hull_meV_per_atom": 41, "magnetic_order": "none"}, "notes_on_the_results": {"notes": ["The remaining notes are on the crystal's structure and ground state.", "Spin–orbit coupling takes the ground state's density of states at the Fermi level from 0.08 to 0.11 per eV per atom."]}, "run_times": {"this_property": ["Our DFT code, r²SCAN single point with Bader charges (18 atoms, 294 k-points): 57 s on 4 vCPUs (Intel Xeon)."]}}